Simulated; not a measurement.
{"formula": "Rb2SiF6", "space_group": "Fm-3m", "property": "effective masses", "method": {"name": "r²SCAN without spin–orbit coupling or phonons, as the bare bands' conductivity masses, averaged over each edge's carriers at 300 K", "program": "The DFT code and BoltzTraP2 26.3.1", "known_error": "We have no test on bands as narrow as its holes', whose masses depend strongly on the functional, and whose real carriers often hop as small polarons, while in our tests the electrons' masses of 12 semiconductors were 8% off HSE06's."}, "notes": ["The distance to the next band is the least at one k-point, among the states within 0.1 eV of the edge.", "The remaining notes are on the crystal's structure and ground state.", "The gap of a halide in r²SCAN is typically 25 to 35% too narrow, by our tests."], "structure": {"cell": {"a": 8.406}, "sites": [["Rb", "8c", 0.25, 0.25, 0.25], ["Si", "4a", 0, 0, 0], ["F", "24e", 0.202, 0, 0]], "relaxed_in": "r²SCAN", "starting_structure": "a calculated one from the Materials Project"}, "values": {"electron_mass_mₑ": 0.54, "electron_density_of_states_mass_mₑ": 0.54, "effective_density_of_conduction_states_at_300_K_per_cm3": 1e+19, "conduction_bottom_at": "Γ", "distance_to_the_next_conduction_band_eV": 2.38, "hole_mass_mₑ": 21, "hole_density_of_states_mass_mₑ": 36, "effective_density_of_valence_states_at_300_K_per_cm3": 5.5e+21, "valence_top_at": "Γ", "distance_to_the_next_valence_band_eV": 0.0}, "ground_state": {"method": "r²SCAN", "program": "dft", "energy_above_hull_meV_per_atom": 0, "magnetic_order": "none"}, "notes_on_the_results": {"notes": ["Three bands meet at the valence top."]}, "run_times": {"this_property": ["r²SCAN single point with band energies, 3 runs (9 atoms, 4×4×4 k-mesh): from 6 s (bands at 20 k-points) to 8 s (bands at 59 k-points) on 4 vCPUs (AMD EPYC), summing to 20 s.", "r²SCAN single point with band energies, 2 runs (9 atoms, 4×4×4 k-mesh, bands at 320 k-points): 9 to 10 s each on 16 vCPUs (AMD EPYC).", "BoltzTraP2, band interpolation and Boltzmann transport (9 atoms, 4 bands, 75 irreducible k-points): 6 s on 4 vCPUs (AMD EPYC).", "Together these used 6.8 vCPU-minutes."]}}